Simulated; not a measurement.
{"formula": "La3NdO4Se3", "space_group": "Amm2", "property": "refractive index and optical absorption", "method": {"name": "r²SCAN by independent particles, moved to HSE06's gap, without excitons, local fields, phonons or spin–orbit coupling", "program": "our DFT code", "known_error": "We have no test with 4f electrons held in the core, and in our tests on 54 other crystals with direct gaps over 1.2 eV, it missed the refractive index measured below the gap by 3% on average."}, "notes": ["The onsets share the error of HSE06's gap. In our tests on six semiconductors with 4f electrons in the core, HSE06's gap was narrower than the measured one, mostly an edge of absorption, by 0.35 eV on average and by up to 0.6.", "Coordinates of k are in the reciprocal axes of the conventional cell.", "The remaining notes are on the crystal's structure and ground state.", "Nd is calculated as trivalent, with its 4f electrons held in the core, so their moment and levels are left out. Its PAW file is pslibrary's, regenerated with an added f projector that was set by agreement with VASP.", "The gap in r²SCAN is typically 20 to 30% too narrow, by our tests."], "structure": {"cell": {"a": 8.534, "b": 4.082, "c": 13.191}, "sites": [["La", "2a", 0, 0, 0], ["La", "4c", 0.2385, 0, 0.3152], ["Nd", "2b", 0.5, 0, 0.9815], ["O", "2a", 0, 0, 0.413], ["O", "2b", 0.5, 0, 0.386], ["O", "4c", 0.2462, 0, 0.9103], ["Se", "2a", 0, 0, 0.6892], ["Se", "4c", 0.3543, 0, 0.6391]], "relaxed_in": "r²SCAN", "starting_structure": "a calculated one from the Open Quantum Materials Database"}, "values": {"refractive_index_at_long_wavelengths": 2.61, "electronic_permittivity": 6.82, "refractive_index_at_589_nm": 3.17, "refractive_index_at_589_nm_by_polarisation": {"along a": 4.36, "along b": 2.39, "along c": 2.32}, "birefringence_at_long_wavelengths": 0.958, "birefringence_at_589_nm": 2.044, "abbe_number": null, "onset_of_direct_absorption_at_1_per_μm_eV": 2.34, "onset_above_band_gap_eV": 0.06, "onset_of_direct_absorption_at_10_per_μm_eV": 2.42, "direct_absorption_at_589_nm_per_μm": 0, "efficiency_of_an_ideal_solar_cell_0.5_μm_thick_by_direct_absorption_percent": 15.3}, "ground_state": {"method": "r²SCAN", "program": "our DFT code", "energy_above_hull_meV_per_atom": 0, "magnetic_order_without_4f_moments": "none"}, "notes_on_the_results": {"notes": ["Every transition is moved up by 0.47 eV, which makes the least direct gap 2.32 eV, as in HSE06. The band gap in HSE06 is 2.28 eV, and without phonons nothing is absorbed between the two.", "The transition across r²SCAN's least direct gap, at the zone-boundary point k = (0.5, 0, 0), is weak: its Kane energy 2|p|²/m is 0.05 eV, as a mean over polarisations (0.00 along a, 0.14 along b and 0.00 along c). The first transition at that point whose mean Kane energy is 1 eV or more lies 0.04 eV higher.", "Some polarisation reaches 1 per μm at 2.33 eV, and at 3.63 eV all of them do, a spread of 1.30 eV. By axis, it is first reached at 2.33 eV along a, 3.63 eV along b and 3.47 eV along c.", "Up to 9 eV, the mean ε₂, smoothed by 0.1 eV, has peaks of 13 at 2.7 eV and 7.0 at 7.5 eV.", "The mean index rises by 1.4304 from 656 to 486 nm, for an Abbe number of 1.5, which doesn't count, since the crystal absorbs at or near those wavelengths.", "Sunlight (AM1.5G) offers 9.3 mA/cm² above the band gap of 2.28 eV, of which a film 500 nm thick on a mirror, with no reflection at its front, absorbs 8.4. With only the radiative loss of a perfect absorber with that gap, a film's efficiency would be 15.3%.", "Local fields, which are strong in a molecule or a molecular ion, would lower the index most along its bonds, and can halve the birefringence. The 4f electrons of Nd are held in the core, so every transition from or to them is missing, and the real crystal can absorb light below these onsets. r²SCAN misplaces the f levels of La, so the transitions from or to them are unreliable."]}, "run_times": {"this_property": ["Our DFT code, HSE06 single point with band energies (11 atoms, 48 k-points, bands at 1 k-point): 2.2 min on 16 vCPUs (Intel Xeon).", "Our DFT code, r²SCAN single point with independent-particle optics (11 atoms, 96 k-points, 144 bands, k·p interpolation between the k-points): 2.0 min on 4 vCPUs (Intel Xeon).", "Our DFT code, r²SCAN single point with independent-particle optics (11 atoms, 96 k-points, 1 k-point for the optics, 60 empty bands): 50 s on 4 vCPUs (Intel Xeon).", "Together these used 46 vCPU-minutes."]}}